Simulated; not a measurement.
{"title": "First ligand exchange, on hydroxylated monoclinic ZrO₂(-111), with 4.5 bridging OH per nm²: Sn(NMe₂)₄ binds at O–H and loses NMe₂ as HNMe₂", "sort": "first ligand exchange", "process": "Steps of this sort occur in a precursor's half-cycle of atomic layer deposition. These molecules and this surface are one of many combinations that were calculated for comparison, and need not be a working process.", "equation": "O–H* + Sn(NMe₂)₄ → O–Sn(NMe₂)₃* + HNMe₂", "notation": "A star marks what is bound to the surface. NMe₂ is dimethylamido.", "surface": "hydroxylated monoclinic ZrO₂(-111), with 4.5 bridging OH per nm²", "molecules": ["Sn(NMe₂)₄, tetrakis(dimethylamido)tin (TDMASn)", "HNMe₂, dimethylamine"], "series": [{"series": "on several surfaces: Sn(NMe₂)₄ binds at X–H and loses NMe₂ as HNMe₂", "what_changes": "the surface", "here": "hydroxylated monoclinic ZrO₂(-111), with 4.5 bridging OH per nm²"}, {"series": "on hydroxylated monoclinic ZrO₂(-111), with 4.5 bridging OH per nm²: M(NMe₂)₄ binds at O–H and loses NMe₂ as HNMe₂", "what_changes": "the central atom M", "here": "Sn"}], "method": {"slab": "The slab was cut from the bulk crystal, with 3 trilayers, of which the lowest is held. Water was split on it, at places that were sought with the learned potential PET-MAD and ranked in r²SCAN+rVV10. Its back has the same ending, which is held too. The cell has r²SCAN+rVV10's own lattice constants. Every OH bridges two Zr, whereas half of those on the like face of HfO₂ are terminal, so the two differ in their sites as well as their cation. For this record DFT relaxed all but the 45 held atoms of the slab's 126 (Zr₃₆H₁₂O₇₈), in a periodic cell of 11.97 by 12.18 Å at 114° (1.33 nm²) that is 30 Å high. Any DFT that went into making the slab beforehand, as for its lattice constants, was done in our DFT code, another plane-wave PAW code.", "dft": "Plane-wave PAW DFT in VASP 6.6.1, with a cutoff of 500 eV, the Γ point alone, Gaussian smearing of 0.01 eV and a dipole correction. Each gas is one molecule in a box, at the same cutoff. The PAW datasets are VASP's C_GW_new, H_GW, N_GW_new, O_GW_new, Sn_d and Zr_sv_GW, whose projectors are applied in real space on slabs. Structures were converged on r²SCAN+rVV10's own forces, to 0.03 eV/Å unless a doubt says otherwise, by our optimiser, in which a learned potential only chooses the next point. Each energy is then a single point from a fresh start, with its total moment held at a whole number. Where a closed shell on a slab had orbitals that polarise easily, or a narrow gap, a start with opposed moments was tried too, and a triplet if that won, if the gap was narrow or, in r²SCAN+rVV10, if one atom had filled and empty levels close together. A molecule with a small gap was tried at other total moments. Other methods began from r²SCAN+rVV10's moments, and on a slab kept an open shell's total. The lowest state is given, and that search can miss a lower one. The values in HSE06-D3(BJ), rev-vdW-DF2 and RPBE are such single points on r²SCAN+rVV10's structures, and not those methods' own minima or saddles. RPBE has no dispersion term, so can put a state that dispersion binds, as it does a large adsorbed molecule, far too high. Short launches in RPBE start each run, seed its spins, and print the charges of r²SCAN+rVV10's orbitals, which they then hold still. Their energies and forces, of which VASP can warn, aren't used.", "search": "Paths were searched with the potential PET-MAD (PET-MAD-S 1.6, learned from r²SCAN without spin), with D3(BJ) added. From 22 choices of reacting atoms it relaxed 288 poses with the bonds half made, tried to climb from 33 of them to saddles, and drove the bonds from 20 other starts, and found 33 paths, repeats included. The choices were of these sorts: at an OH bonded to two Zr, with that group's own hydrogen; at an O atom bonded to three Zr, with the proton of a neighbour, an OH bonded to two Zr; at an OH bonded to two Zr, with that group's own hydrogen, from a start that also touches an O atom bonded to three Zr. A second learned potential made 192 further searches for saddles and relaxed 200 poses of the adsorbed gas. 6 of the lowest paths were then tried in DFT. The record gives one that runs downhill from the gas if there is one, and otherwise the lowest, preferring those without side reactions. Each saddle has a negative curvature in DFT, and was followed down on both sides. A lower path, or another reaction altogether, may exist. Any barrier between the gas and the path's start wasn't searched for in DFT.", "zero_point_terms": "They are harmonic, from the vibrations of 20 atoms at and around the reacting bonds, with all the others held. Each is for r²SCAN+rVV10's own states, and needn't suit a method whose value is between others. None is given for a value whose free molecule isn't wholly among those atoms. DFT's are from central differences of 0.03 Å, which soften the turning of an X–H, so that a free H₂'s or HF's reads up to about 200i cm⁻¹. "}, "known_errors": ["This sort of step missed our check against measurements. Against 4 measured apparent activation energies, of silanes with silica's OH and of water with Al–CH₃, with zero-point terms added, r²SCAN+rVV10 was off by 0.27 eV on average (31% of their mean size), and too low in 2. On the same structures the error was 0.26 eV (30%) in HSE06-D3(BJ), 0.28 eV (33%) in rev-vdW-DF2, 0.48 eV (56%) in RPBE. Of 5 differences over 0.3 eV between those cases, r²SCAN+rVV10 had the right sign in 3, and was off by 0.45 eV (55%) on average. One reference was measured in supercritical CO₂, and one is our slope through two measured rates. No barrier of a metal precursor, or on a nitride, was checked. As a rough test of energies, one molecule's ligand exchanges in r²SCAN+rVV10 released this share of a whole cycle's measured heat, which includes the film's condensation: 72% for Al₂O₃. These checks, and any counts of repeated searches, are from calculations in our DFT code, another code. On our DFT code's structures for 81 cases, VASP's barriers and energies differed from that code's by a mean 0.016 eV in r²SCAN+rVV10 (1.4% of their mean size), by 0.009 eV or less in HSE06-D3(BJ) and RPBE (under 1%), and by 0.031 eV in rev-vdW-DF2 (3%). In the 38 quickest of 64 cases that were repeated whole, r²SCAN+rVV10's values differed by a median 0.013 eV (1%). But three of those searches ended with another path or site, and had values up to fourfold, or 1.5 eV, apart.", "In 97 random steps of this kind, searched with one potential, a second search with twice the tries found a path more than 0.1 eV lower, or one with no barrier, in 16, where barriers averaged 0.9 eV. Three slower ones hadn't ended, and neither search can find a mechanism that wasn't among its routes.", "In our DFT code, a finer k-mesh moved barriers and reaction energies by under 0.01 eV on average (under 1%), and by 0.17 eV at most.", "Energies are electronic ones, extrapolated to no smearing, with no zero-point, thermal or entropy terms and no spin–orbit coupling. They hold for this slab and coverage, and the slab's size wasn't varied for this case."], "doubts": ["Some of these results are doubtful; see the notes after them."], "reacting_bonds": {"site_and_mechanism": "at an O atom bonded to three Zr, with the proton of a neighbour, an OH bonded to two Zr", "bonds_to_form": ["H121–N129", "Sn127–O110"], "bonds_to_break": ["O115–H121"], "bonds_free_to_break_or_stay": ["Sn127–N129"]}, "outcome": "One saddle was found on the path. The path's largest rise is from the path's end to the products apart.", "values": [{"quantity": "barrier", "definition": "The energy of the saddle less that of the adsorbed complex. The path itself starts 0.05 eV above the latter, and no barrier between those two was calculated.", "eV": {"r²SCAN+rVV10": 0.12, "HSE06-D3(BJ)": 0.07, "rev-vdW-DF2": 0.02, "RPBE": 0.37}, "agreement": "The slab's 3 methods with dispersion span 0.10 eV, or 83% of r²SCAN+rVV10's value.", "zero_point_term_to_add_eV": {"r²SCAN+rVV10": -0.09}}, {"quantity": "saddle's energy from the gas", "definition": "The energy of the saddle less that of the reactants apart. It's negative where the saddle lies below the gas's level.", "eV": {"r²SCAN+rVV10": -2.17, "HSE06-D3(BJ)": -2.31, "rev-vdW-DF2": -1.84, "RPBE": 1.24}, "agreement": "The slab's 3 methods with dispersion agree on the sign, and span 0.47 eV, or 22% of r²SCAN+rVV10's value. RPBE, without dispersion, has the opposite sign to r²SCAN+rVV10."}, {"quantity": "reverse barrier", "definition": "The energy of the saddle less that of the path's end.", "eV": {"r²SCAN+rVV10": 0.17, "HSE06-D3(BJ)": 0.18, "rev-vdW-DF2": 0.18, "RPBE": 0.3}, "agreement": "The slab's 3 methods with dispersion span 0.01 eV, or 6% of r²SCAN+rVV10's value.", "zero_point_term_to_add_eV": {"r²SCAN+rVV10": -0.15}}, {"quantity": "largest rise", "definition": "Each method's own largest rise from one state to a later one, between the reactants and the products, among the states that it calculated. In r²SCAN+rVV10 it's from the path's end to the products apart.", "eV": {"r²SCAN+rVV10": 0.54, "HSE06-D3(BJ)": 0.41, "rev-vdW-DF2": 0.45, "RPBE": 1.24}, "agreement": "The slab's 3 methods with dispersion span 0.13 eV, or 24% of r²SCAN+rVV10's value.", "zero_point_term_to_add_eV": {"r²SCAN+rVV10": -0.08}}, {"quantity": "adsorption energy", "definition": "The energy of the adsorbed complex less that of the reactants apart. It's negative where the gas binds. The value includes a change of the surface's own, in which Zr103–O119 parted. Only places near the reacting sites were searched.", "eV": {"r²SCAN+rVV10": -2.3, "HSE06-D3(BJ)": -2.38, "rev-vdW-DF2": -1.85, "RPBE": 0.86}, "agreement": "The slab's 3 methods with dispersion agree on the sign, and span 0.53 eV, or 23% of r²SCAN+rVV10's value. RPBE, without dispersion, has the opposite sign to r²SCAN+rVV10."}, {"quantity": "reaction energy", "definition": "The energy of the products apart less that of the reactants apart. It's negative where the step releases energy. The surface after was relaxed from this path's end, and may not be in its lowest form.", "eV": {"r²SCAN+rVV10": -1.8, "HSE06-D3(BJ)": -2.09, "rev-vdW-DF2": -1.56, "RPBE": 0.31}, "agreement": "The slab's 3 methods with dispersion agree on the sign, and span 0.53 eV, or 29% of r²SCAN+rVV10's value. RPBE, without dispersion, has the opposite sign to r²SCAN+rVV10."}, {"quantity": "reaction energy to the lowest product found", "definition": "The same equation's energy, to the lowest product of a separate search over sites and conformers, which a learned potential proposed and DFT relaxed. No path to that product was calculated. This case's series take this value. Its route or site, before it relaxed: at an OH bonded to two Zr, with that group's own hydrogen, from a start that also touches an O atom bonded to three Zr. In it O107 is bonded to Zr103, Zr100, Sn127 and Zr97; O119 is bonded to Sn127 and Zr97; Sn127 is bonded to O119, N147, N138, N156 and O107.", "eV": {"r²SCAN+rVV10": -2.75, "HSE06-D3(BJ)": -2.98, "rev-vdW-DF2": -2.4, "RPBE": -0.67}, "agreement": "The slab's 3 methods with dispersion agree on the sign, and span 0.58 eV, or 21% of r²SCAN+rVV10's value. RPBE, without dispersion, has the same sign as r²SCAN+rVV10."}, {"quantity": "reaction energy before anything leaves", "definition": "The energy of the path's end less that of the reactants apart.", "eV": {"r²SCAN+rVV10": -2.34, "HSE06-D3(BJ)": -2.49, "rev-vdW-DF2": -2.01, "RPBE": 0.94}, "agreement": "The slab's 3 methods with dispersion agree on the sign, and span 0.48 eV, or 21% of r²SCAN+rVV10's value. RPBE, without dispersion, has the opposite sign to r²SCAN+rVV10."}, {"quantity": "desorption energy of what leaves", "definition": "The energy of the products apart less that of the path's end. It includes the surface's relaxation afterwards, and no barrier to it was searched for.", "eV": {"r²SCAN+rVV10": 0.54, "HSE06-D3(BJ)": 0.41, "rev-vdW-DF2": 0.45, "RPBE": -0.63}, "agreement": "The slab's 3 methods with dispersion agree on the sign, and span 0.13 eV, or 24% of r²SCAN+rVV10's value. RPBE, without dispersion, has the opposite sign to r²SCAN+rVV10.", "zero_point_term_to_add_eV": {"r²SCAN+rVV10": -0.08}}], "rate_constants": {"about": "log₁₀ of rates in s⁻¹ over one saddle at one site, by harmonic transition-state theory. Each takes its method's energies, and r²SCAN+rVV10's quantum vibrations of the atoms that the zero-point terms cover, with those under 50 cm⁻¹ raised to that. The spread is that of the methods with dispersion. It isn't the whole error, since tunnelling, other paths, anharmonic motion and the other atoms' entropy are left out. None is given where a barrier is too low for the theory, or from a molecule that the method binds by under 3kT. They haven't been checked against measurements, and aren't rates of growth or etching.", "tables": [{"of": "Backwards from the path's end over the saddle. The molecule can desorb instead, so this doesn't rank gases by how readily they react.", "rates": [{"celsius": 100, "log10_per_second": {"r²SCAN+rVV10": null, "HSE06-D3(BJ)": 11.9, "rev-vdW-DF2": null, "RPBE": null}}, {"celsius": 200, "log10_per_second": {"r²SCAN+rVV10": null, "HSE06-D3(BJ)": 12.0, "rev-vdW-DF2": null, "RPBE": null}}, {"celsius": 300, "log10_per_second": {"r²SCAN+rVV10": null, "HSE06-D3(BJ)": 12.1, "rev-vdW-DF2": null, "RPBE": null}}, {"celsius": 400, "log10_per_second": {"r²SCAN+rVV10": null, "HSE06-D3(BJ)": 12.2, "rev-vdW-DF2": null, "RPBE": null}}]}]}, "notes": ["HSE06-D3(BJ)'s exact exchange is on VASP's coarser grid (PRECFOCK = Fast). "], "states": {"about": "All of these are r²SCAN+rVV10's, unless a key names another method. An atom's number is its place in the cell, and a bonded neighbour is any atom within about 1.3 times the sum of the covalent radii, which at a saddle can be a mere contact. Energies count from the surface before the step, with any arriving gas far away. An imaginary wavenumber is from DFT's curvature along a direction that the optimiser's model gave, so its size is roughly a lower limit. Stiff vibrations are the harmonic ones above 1300 cm⁻¹, of the atoms around the reacting bonds alone. A slab's gap and edges are those of the whole thin slab at its k-points, surface states and underside included, so they aren't the material's own. Where a molecule has no bound empty level, its LUMO is a state of its box. The dipole is the whole cell's, and is positive where its positive end is on top. Bader's charges are from VASP's smooth valence density, in basins that critic2 found, and in tests lay up to 0.23 e from those of our DFT code (about 6% of Si's, and 10% of H's). ", "in_order": [{"state": "the surface before the step", "is": "a minimum", "lengths_Å": {"O115–H121": 0.96}, "stiff_vibrations_per_cm": [3775], "bonded_neighbours_Å": {"O110": "Zr97 2.08, Zr101 2.21, Zr105 2.26", "O115": "H121 0.96, Zr92 2.22, Zr105 2.22", "H121": "O115 0.96"}, "bader_charges_e": {"O110": -1.34, "O115": -1.33, "H121": 0.63}, "gap_eV": {"r²SCAN+rVV10": 4.43, "HSE06-D3(BJ)": 5.54}, "band_edges_from_the_vacuum_eV": {"r²SCAN+rVV10": {"highest_filled": -6.53, "lowest_empty": -2.1}, "HSE06-D3(BJ)": {"highest_filled": -7.23, "lowest_empty": -1.69}}, "dipole_e_Å": -0.01}, {"state": "the arriving gas", "is": "a molecule of SnC₈H₂₄N₄", "lengths_Å": {"Sn127–N129": 2.04}, "bonded_neighbours_Å": {"Sn127": "N129 2.04, N156 2.04, N138 2.04, N147 2.04", "N129": "C130 1.45, C128 1.45, Sn127 2.04"}, "bader_charges_e": {"Sn127": 2.08, "N129": -1.27}, "homo_lumo_gap_eV": {"r²SCAN+rVV10": 3.87, "HSE06-D3(BJ)": 4.81}}, {"state": "the adsorbed complex", "is": "a minimum off the path, the lowest that was found with the gas whole, which may lie at another site", "energy_eV": -2.3, "lengths_Å": {"Sn127–N129": 2.1, "N156–Zr103": 2.48, "N147–Zr100": 2.5}, "bonded_neighbours_Å": {"Zr100": "O113 2.09, O94 2.10, O79 2.10, O107 2.14, O109 2.24, O89 2.30, N147 2.50", "Zr103": "O82 2.08, O107 2.14, O114 2.16, O111 2.17, O86 2.19, O117 2.24, N156 2.48", "Sn127": "N138 2.06, N129 2.10, N156 2.16, N147 2.16, O119 2.28", "N129": "C128 1.44, C130 1.45, Sn127 2.10", "N147": "C146 1.47, C148 1.48, Sn127 2.16, Zr100 2.50", "N156": "C155 1.48, C157 1.49, Sn127 2.16, Zr103 2.48"}, "bader_charges_e": {"Zr100": 2.67, "Zr103": 2.67, "Sn127": 2.18, "N129": -1.28, "N147": -1.23, "N156": -1.22, "sum over the atoms from the gas": 0.05}, "gap_eV": {"r²SCAN+rVV10": 2.51, "HSE06-D3(BJ)": 3.55}, "dipole_e_Å": 0.02, "other_bonds_since_the_reactants": "Zr100–N147, Zr103–N156 and O119–Sn127 formed, and Zr103–O119 parted"}, {"state": "the path's start", "is": "a minimum", "energy_eV": -2.24, "lengths_Å": {"H121–N129": 1.69, "Sn127–O110": 2.26, "O115–H121": 1.01, "Sn127–N129": 2.12}, "other_bonds_since_the_reactants": "Zr101–N147 and Zr105–N138 formed, and Zr105–O118 parted"}, {"state": "the saddle", "is": "a saddle", "energy_eV": -2.17, "lengths_Å": {"H121–N129": 1.32, "Sn127–O110": 2.16, "O115–H121": 1.2, "Sn127–N129": 2.2}, "angles_deg": {"O115–H121–N129": 172, "Sn127–N129–H121": 90, "N129–Sn127–O110": 86}, "imaginary_wavenumber_per_cm": 685, "bonded_neighbours_Å": {"O110": "Sn127 2.16, Zr97 2.17, Zr101 2.45, Zr105 2.50", "O115": "H121 1.20, Zr92 2.05, Zr105 2.17", "H121": "O115 1.20, N129 1.32", "Sn127": "N156 2.08, N138 2.14, N147 2.18, N129 2.20, O110 2.16", "N129": "H121 1.32, C130 1.46, C128 1.47, Sn127 2.20"}, "bader_charges_e": {"O110": -1.34, "O115": -1.3, "H121": 0.57, "Sn127": 2.14, "N129": -1.23}, "gap_eV": {"r²SCAN+rVV10": 2.85, "HSE06-D3(BJ)": 3.85}, "dipole_e_Å": 0.37, "other_bonds_since_the_reactants": "Zr101–N147 and Zr105–N138 formed, and Zr105–O118 parted"}, {"state": "the path's end", "is": "a minimum", "energy_eV": -2.34, "lengths_Å": {"H121–N129": 1.05, "Sn127–O110": 2.08, "O115–H121": 1.69, "Sn127–N129": 2.35}, "bonded_neighbours_Å": {"O110": "Sn127 2.08, Zr97 2.16, Zr101 2.52, Zr105 2.58", "O115": "Zr92 1.99, Zr105 2.08", "H121": "N129 1.05", "Sn127": "O110 2.08, N156 2.08, N138 2.14, N147 2.18, N129 2.35", "N129": "H121 1.05, C130 1.47, C128 1.48, Sn127 2.35"}, "bader_charges_e": {"O110": -1.32, "O115": -1.27, "H121": 0.53, "Sn127": 2.15, "N129": -1.23}, "gap_eV": {"r²SCAN+rVV10": 2.9, "HSE06-D3(BJ)": 3.91}, "dipole_e_Å": 0.57, "other_bonds_since_the_reactants": "Zr101–N147 and Zr105–N138 formed, and Zr105–O118 parted"}, {"state": "the surface after the step", "is": "a minimum", "lengths_Å": {"Sn127–O110": 2.01}, "bonded_neighbours_Å": {"O110": "Sn127 2.01, Zr97 2.17, Zr101 2.37, Zr105 2.51", "O115": "Zr92 1.98, Zr105 2.06", "Sn127": "O110 2.01, N156 2.02, N147 2.10, N138 2.10"}, "bader_charges_e": {"O110": -1.33, "O115": -1.25, "Sn127": 2.09}, "gap_eV": {"r²SCAN+rVV10": 3.33, "HSE06-D3(BJ)": 4.39}, "band_edges_from_the_vacuum_eV": {"r²SCAN+rVV10": {"highest_filled": -5.18, "lowest_empty": -1.85}, "HSE06-D3(BJ)": {"highest_filled": -5.85, "lowest_empty": -1.46}}, "dipole_e_Å": 0.44, "other_bonds_since_the_reactants": "Zr101–N147 and Zr105–N138 formed, and Zr105–O118 parted"}, {"state": "the leaving gas", "is": "a molecule of C₂H₇N", "lengths_Å": {"H121–N129": 1.01}, "bonded_neighbours_Å": {"H121": "N129 1.01", "N129": "H121 1.01, C130 1.45, C128 1.45"}, "bader_charges_e": {"H121": 0.39, "N129": -1.14}, "homo_lumo_gap_eV": {"r²SCAN+rVV10": 5.13, "HSE06-D3(BJ)": 5.61}}]}, "structures": {"about": "Positions in Å of the reacting groups and the atoms that hold them, with the vacuum along +z. The slab is periodic in its plane, so two bonded atoms may be printed a cell apart. The minima and saddles are r²SCAN+rVV10's.", "the path's start": "Zr92 7.20 -1.92 14.01; Zr97 7.82 2.10 14.34; Zr101 4.59 3.33 14.56; Zr105 4.37 -0.25 14.79; O110 5.98 1.49 15.33; O115 6.13 -1.24 15.68; H121 6.59 -0.78 16.46; Sn127 5.46 1.42 17.52; C128 7.14 -0.65 19.04; N129 7.11 0.12 17.79; C130 8.48 0.46 17.46; H131 7.82 -0.20 19.77; H132 7.51 -1.67 18.83; H133 6.16 -0.72 19.50; H134 8.97 1.07 18.24; H135 8.56 1.04 16.55; H136 9.07 -0.46 17.34; C137 2.58 0.33 17.50; N138 3.97 -0.08 17.17; C139 4.21 -1.32 17.93; H140 2.34 1.30 17.08; H141 2.44 0.36 18.59; H142 1.87 -0.40 17.11; H143 3.46 -2.06 17.65; H144 5.18 -1.74 17.69; H145 4.12 -1.14 19.01; C146 5.66 4.32 17.60; N147 4.72 3.39 16.95; C148 3.38 3.75 17.46; H149 5.59 4.25 18.69; H150 6.68 4.09 17.29; H151 5.44 5.34 17.29; H152 3.29 3.62 18.54; H153 2.61 3.14 16.97; H154 3.20 4.81 17.23; C155 6.54 2.19 20.26; N156 5.34 1.75 19.58; C157 4.17 2.02 20.37; H158 7.43 2.06 19.63; H159 6.70 1.62 21.19; H160 6.49 3.26 20.55; H161 3.26 1.73 19.85; H162 4.07 3.09 20.64; H163 4.20 1.46 21.31", "the saddle": "Zr92 7.18 -1.90 14.05; Zr97 7.83 2.11 14.33; Zr101 4.59 3.34 14.56; Zr105 4.38 -0.28 14.80; O110 6.02 1.52 15.37; O115 6.13 -1.21 15.68; H121 6.68 -0.70 16.61; Sn127 5.49 1.41 17.46; C128 7.17 -0.85 18.87; N129 7.14 -0.03 17.65; C130 8.52 0.36 17.37; H131 7.86 -0.43 19.61; H132 7.52 -1.86 18.62; H133 6.19 -0.92 19.35; H134 8.95 0.94 18.19; H135 8.61 0.97 16.49; H136 9.13 -0.55 17.24; C137 2.60 0.39 17.53; N138 3.96 -0.06 17.18; C139 4.17 -1.30 17.94; H140 2.36 1.34 17.07; H141 2.47 0.48 18.62; H142 1.86 -0.34 17.18; H143 3.35 -1.99 17.74; H144 5.09 -1.80 17.63; H145 4.18 -1.12 19.02; C146 5.65 4.31 17.60; N147 4.70 3.39 16.97; C148 3.36 3.77 17.46; H149 5.61 4.25 18.70; H150 6.67 4.08 17.28; H151 5.44 5.34 17.29; H152 3.25 3.63 18.54; H153 2.59 3.18 16.96; H154 3.20 4.83 17.23; C155 6.81 2.12 20.13; N156 5.57 1.69 19.52; C157 4.44 2.10 20.32; H158 7.67 1.89 19.50; H159 6.97 1.61 21.10; H160 6.83 3.20 20.34; H161 3.50 1.81 19.86; H162 4.40 3.20 20.49; H163 4.48 1.63 21.31", "the path's end": "Zr92 7.16 -1.87 14.08; Zr97 7.85 2.12 14.32; Zr101 4.59 3.36 14.56; Zr105 4.41 -0.32 14.81; O110 6.09 1.53 15.42; O115 6.09 -1.22 15.63; H121 7.04 -0.61 16.90; Sn127 5.54 1.44 17.42; C128 7.34 -0.85 18.94; N129 7.35 -0.03 17.71; C130 8.75 0.38 17.48; H131 7.84 -0.29 19.74; H132 7.90 -1.77 18.76; H133 6.34 -1.08 19.26; H134 9.13 0.90 18.36; H135 8.85 1.07 16.64; H136 9.36 -0.51 17.31; C137 2.66 0.40 17.60; N138 4.02 -0.05 17.23; C139 4.27 -1.29 17.97; H140 2.41 1.33 17.11; H141 2.55 0.52 18.68; H142 1.94 -0.36 17.28; H143 3.44 -1.98 17.77; H144 5.18 -1.77 17.62; H145 4.29 -1.12 19.06; C146 5.61 4.35 17.60; N147 4.68 3.40 16.97; C148 3.34 3.74 17.46; H149 5.55 4.32 18.69; H150 6.64 4.14 17.30; H151 5.38 5.37 17.26; H152 3.21 3.57 18.53; H153 2.59 3.16 16.93; H154 3.16 4.81 17.26; C155 7.04 2.32 19.96; N156 5.81 1.74 19.46; C157 4.69 2.10 20.31; H158 7.86 2.18 19.25; H159 7.33 1.86 20.92; H160 6.96 3.41 20.13; H161 3.76 1.69 19.92; H162 4.56 3.19 20.42; H163 4.84 1.69 21.32"}, "notes_on_the_results": {"doubts": ["This path's product lies 0.9 eV above the lowest that was found in r²SCAN+rVV10, so the rise to it is this path's alone, and the step's may be far lower."]}, "run_times": ["search for the step's paths with the learned potential PET-MAD and D3(BJ) (163 atoms): 10,905 s on 16 vCPUs (AMD EPYC).", "first guesses at the step's saddles with the learned potential PET-MAD and D3(BJ) (163 atoms): 858 s on 16 vCPUs (AMD EPYC).", "searches for saddles and their ends with a learned potential, and not DFT, 3 runs (163 atoms): 31 to 398 s each on one shared H100.", "turning groups about their bonds, with no energies: 6 s on 4 vCPUs (AMD EPYC).", "relaxations with a learned potential, and not DFT, 2 runs (153 to 163 atoms): 52 to 59 s each on one shared H100.", "checks of the proposed structures with the learned potential PET-MAD and D3(BJ), 2 runs (163 atoms): 105 to 1,047 s each on 8 vCPUs (AMD EPYC).", "r²SCAN+rVV10 relaxation in VASP, with the learned potential PET-MAD choosing the steps, 9 runs (126 to 163 atoms): 531 to 1,676 s each on 32 vCPUs (AMD EPYC).", "r²SCAN+rVV10 single point in VASP, after a rough start in RPBE, 12 runs (126 to 163 atoms): 436 to 680 s each on 32 vCPUs (AMD EPYC, Intel Xeon).", "r²SCAN+rVV10 relaxation of a molecule in VASP, with the learned potential PET-MAD choosing the steps, 5 runs (10 to 37 atoms): 109 to 3,261 s each on 8 vCPUs (AMD EPYC).", "r²SCAN+rVV10 single point of a molecule in VASP, after a rough start in RPBE, 3 runs (10 to 37 atoms): 119 to 3,541 s each on 8 vCPUs (AMD EPYC).", "r²SCAN+rVV10 search for saddles and their ends in VASP, with the learned potential PET-MAD choosing the steps (163 atoms): 16,113 s on 32 vCPUs (Intel Xeon).", "search for the lowest product with the learned potential PET-MAD and D3(BJ) (163 atoms): 899 s on 16 vCPUs (AMD EPYC).", "rev-vdW-DF2 single point in VASP, after a rough start in RPBE, 6 runs (126 to 163 atoms): 274 to 430 s each on 16 vCPUs (AMD EPYC, Intel Xeon).", "RPBE single point in VASP, after a rough start in RPBE, 6 runs (126 to 163 atoms): 284 to 397 s each on 16 vCPUs (AMD EPYC, Intel Xeon).", "HSE06-D3(BJ) single point in VASP, after a rough start in RPBE, 6 runs (126 to 163 atoms): 1,194 to 2,113 s each on 32 vCPUs (AMD EPYC, Intel Xeon).", "rev-vdW-DF2 single point of a molecule in VASP, after a rough start in RPBE, 2 runs (10 to 37 atoms): 49 to 3,101 s each on 8 vCPUs (AMD EPYC).", "RPBE single point of a molecule in VASP, after a rough start in RPBE, 2 runs (10 to 37 atoms): 40 to 1,656 s each on 8 vCPUs (AMD EPYC).", "HSE06-D3(BJ) single point of a molecule in VASP, after a rough start in RPBE, 2 runs (10 to 37 atoms): 54 to 210 s each on 8 vCPUs (AMD EPYC, Intel Xeon).", "r²SCAN+rVV10 force constants by finite differences in VASP, 5 runs (126 to 163 atoms): 5,978 to 22,206 s each on 32 vCPUs (AMD EPYC, Intel Xeon).", "r²SCAN+rVV10 force constants by finite differences in VASP, 2 runs (10 to 37 atoms): 2,364 to 6,824 s each on 8 vCPUs (AMD EPYC)."]}